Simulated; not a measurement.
{"formula": "Lu5Ge3", "space_group": "P6_3/mcm", "property": "relaxed structure and ground state", "method": {"name": "PBEsol", "program": "VASP 6.6.1", "in_general": "The crystal is relaxed with density functional theory in VASP, a plane-wave PAW code, using PBEsol, a GGA functional, with spin. DFT starts from a learned potential's guess (PET-MAD or PET-OMat) where that lies near the starting structure, and from the starting structure too where the guess goes far. A few collinear magnetic orders are tried wherever a moment survives, and the relaxation keeps the starting symmetry unless such an order lowers it. All this is at 0 K, for perfectly ordered crystals, without zero-point energy, spin–orbit coupling, a Hubbard U or long-range dispersion forces. VASP gives the energies, forces and stresses, and our own optimiser moves the atoms and the cell, with the stress corrected for the finite cutoff."}, "values": {"volume_Å3_per_atom": 22.25, "density_g_per_cm3": 10.19, "formation_energy_eV_per_atom": -0.822, "band_gap_eV": 0.0, "magnetic_order": "none"}, "structure": {"cell": {"a": 8.195, "c": 6.121}, "sites": [["Lu", "4d", "1/3", "2/3", 0], ["Lu", "6g", 0.2406, 0, 0.25], ["Ge", "6g", 0.6054, 0, 0.25]], "relaxed_in": "PBEsol", "starting_structure": "a calculated one from the Materials Project", "before_relaxation": {"space_group": "P6_3/mcm", "cell": {"a": 8.233, "c": 6.204}, "sites": [["Lu", "4d", "1/3", "2/3", 0], ["Lu", "6g", 0.2412, 0, 0.25], ["Ge", "6g", 0.6064, 0, 0.25]]}}, "notes_on_the_results": {"notes": ["Relaxed Lu₅Ge₃: space group P6_3/mcm, 16 atoms in the primitive cell, 22.25 Å³ per atom, 10.19 g/cm³", "Neighbours: Lu1 has 6 Ge at 2.95 Å and 8 Lu (2 at 3.06 and 6 at 3.53 Å). Lu2 has 5 Ge (2 at 2.82, 1 at 2.99 and 2 at 3.31 Å) and 10 Lu (2 at 3.41, 4 at 3.53 and 4 at 3.64 Å). Ge has 9 Lu at 2.82 to 3.31 Å. The shortest Ge–Ge distance is 3.51 Å.", "Formation energy: −0.822 eV per atom, from hcp Lu (space group P6_3/mmc) and Ge (space group Fd-3m).", "Magnetism: no moments. No lower state came from starting with parallel spins.", "Band gap (PBEsol): none, so it is a metal. The density of states at the Fermi level, averaged over about 0.1 eV, is 0.48 per eV per atom."]}, "run_times": {"this_calculation": ["VASP, PBEsol single point, 4 runs (16 atoms): from 54 s (80 k-points, light settings) to 3.4 min (175 k-points) on 32 vCPUs, summing to 8.2 min.", "The learned potential PET-OMat, finite-difference Hessian to precondition DFT's relaxation (16 atoms): 10 s on 4 vCPUs (Intel Xeon).", "VASP, PBEsol relaxation (16 atoms, 80 k-points, 7 steps): 6.0 min on 32 vCPUs (AMD EPYC).", "VASP, PBEsol single point with band energies (16 atoms, 175 k-points, bands at 64 k-points): 7.5 min on 32 vCPUs (AMD EPYC).", "Together these used 12 vCPU-hours."]}}